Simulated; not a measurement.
{"material": "Ti₄P₃ on 4H-SiC(000-1)", "family": "contacts to silicon carbide", "design": {"semiconductor": "4H-SiC", "face": "(000-1)", "contact": "Ti4P3"}, "name": "Ti₄P₃ on 4H-SiC(000-1)", "semiconductor": "4H-SiC", "semiconductor_face": "(000-1)", "contact": "Ti4P3", "contact_structure": "relaxed from COD 1539452", "contact_space_group": "I-43d", "spin": "none, so any magnetic order is left out", "terminating_element": null, "segregated_element": null, "method": "Periodic cells of alternating semiconductor and contact, each with two interfaces and its own orientation of the contact, which takes the strain. The learned potential PET-MAD chose each cell's endings and arrangement. Our DFT code then relaxed all but the semiconductor's middle in r²SCAN (PAW, 480 eV). A barrier joins r²SCAN's Fermi level to the bulk's HSE06 band edges through the electrostatic potential in that middle, with spin–orbit coupling in the valence edge. It is the named face's, and the interface energy is the mean of that face's and the opposite one's. The interface energy is against the bulk semiconductor and the strained contact, whose strain energy is the learned potential's, at the chemical potentials given, which are in the middle of any range that is left free, and against the pure element for any added atoms. That with no reservoir has each cell at the potentials that favour it least, of those that the two crystals allow. A relaxation has settled once its forces are under 0.12 eV/Å and the next step promises under 0.03 eV, or once they are under 0.35 eV/Å and two steps have gained under 0.03 eV.", "check_against_measurements": {"summary": "This method failed its comparison with measurements on such contacts. Against 8 published barriers of cleanly laid or reacted contacts on bare 6H-SiC, it was 0.39 eV off (root mean square), and 0.18 eV too high on average. Seven more, on oxygen-covered 3C-SiC, were 0.71 eV too low. Over all 15, the difference between two contacts was 0.51 eV off, which is worse than the 0.41 eV of predicting none, and had the right sign in only 12 of 23 pairs that differ by 0.2 eV or more. Most compounds, and interface energies, are unchecked. The calculated gaps are 0.11 to 0.14 eV under the measured ones in Hara's thesis (Kyoto University). So these values are this method's, and aren't known to be a real contact's.", "properties": {}}, "notes": ["with one cell, the barrier is that of the arrangement found, and another search could give a different one", "on this polar face the barrier is rough, as the potential's slope in the semiconductor's middle is followed in a straight line to the face", "every interface is clean and at 0 K; the search lets the outer 3 to 4 Å of each crystal mix, which for a reactive metal can take up most or all of the contact, as that may be only 11 Å thick", "the search is short and can miss the lowest arrangement, and the barriers have no image lowering or band bending", "the k-mesh is shifted to leave out the zone's centre, so states at a band's very edge aren't sampled; a negative barrier means that the Fermi level lies in the band, and its size is rough", "VASP supplied the band edges' small steps from the k-mesh to the true extrema, and the spin–orbit shift", "the search could add or remove outer atoms, so the element that meets the contact needn't be the one that usually ends this face"], "electron_barrier_eV": 1.19, "hole_barrier_eV": 1.95, "hse06_band_gap_eV": 3.14, "interface_energy_J_per_m2": 2.03, "interface_energy_with_no_reservoir_J_per_m2": 2.03, "values_are": "means over the cells", "cells_without_a_result": 0, "barrier_standard_error_eV": 0.27, "barrier_standard_error_is": "from the 0.27 eV by which such a contact's cells usually scatter", "chemical_potentials_against_the_elements_eV": {"Si": -0.36, "C": -0.36, "Ti": -1.1, "P": -1.47}, "cells": [{"contact_face": "(211)", "contact_strains_percent": [1.7, -4.2], "area_angstrom2": 65.5, "formula": "C72P24Si72Ti32", "electron_barrier_eV": 1.19, "hole_barrier_eV": 1.95, "interface_energy_J_per_m2": 2.03, "rough_electron_barrier_at_the_opposite_face_eV": 1.07, "k_mesh": [4, 4, 1], "largest_force_eV_per_angstrom": 0.088, "relaxation_settled": true, "thickest_mixed_layer_angstrom": 0.0, "contact_atoms": 56, "contact_atoms_over_3.6_angstrom_from_the_semiconductors": 37, "structure_from_the_learned_potential": {"lattice_angstrom": [[6.152, 0.0, 0.0], [0.0, 10.655, 0.0], [-0.792, -4.637, 35.414]], "species": ["P", "P", "Ti", "Ti", "Ti", "Ti", "Ti", "Ti", "P", "P", "Ti", "P", "P", "Ti", "P", "P", "Si", "Si", "Si", "Si", "Si", "Si", "Si", "Si", "C", "C", "C", "C", "C", "C", "C", "C", "Si", "Si", "Si", "Si", "Si", "Si", "Si", "Si", "C", "C", "C", "C", "C", "C", "C", "C", "Si", "Si", "Si", "Si", "Si", "Si", "Si", "Si", "C", "C", "C", "C", "C", "C", "C", "C", "Si", "Si", "Si", "Si", "Si", "Si", "Si", "Si", "C", "C", "C", "C", "C", "C", "C", "C", "Si", "Si", "Si", "Si", "Si", "Si", "Si", "Si", "C", "C", "C", "C", "C", "C", "C", "C", "Si", "Si", "Si", "Si", "Si", "Si", "Si", "Si", "C", "C", "C", "C", "C", "C", "C", "C", "Si", "Si", "Si", "Si", "Si", "Si", "Si", "Si", "C", "C", "C", "C", "C", "C", "C", "C", "Si", "Si", "Si", "Si", "Si", "Si", "Si", "Si", "C", "C", "C", "C", "C", "C", "C", "C", "Si", "Si", "Si", "Si", "Si", "Si", "Si", "Si", "C", "C", "C", "C", "C", "C", "C", "C", "Ti", "Ti", "Ti", "Ti", "Ti", "Ti", "P", "P", "P", "P", "Ti", "Ti", "P", "P", "Ti", "Ti", "Ti", "Ti", "Ti", "Ti", "P", "P", "Ti", "Ti", "P", "P", "P", "P", "Ti", "Ti", "Ti", "Ti", "Ti", "Ti", "P", "P", "Ti", "Ti", "P", "P"], "cartesian_positions_angstrom": [[5.051, 10.38, -15.239], [2.024, 7.719, -15.224], [0.774, 1.034, -14.474], [3.91, 6.351, -14.397], [5.92, 8.37, -14.222], [2.783, 9.817, -14.112], [1.662, 3.702, -13.73], [4.731, 3.524, -13.448], [2.965, 1.633, -13.311], [6.088, 5.61, -12.898], [1.848, 7.194, -12.787], [4.119, 8.311, -12.561], [0.942, 9.619, -12.495], [4.846, 0.357, -12.49], [3.14, 5.092, -12.455], [0.342, 2.192, -12.339], [4.644, 2.705, -10.506], [6.136, 5.39, -10.454], [3.133, 10.634, -10.435], [1.467, 2.637, -10.37], [1.528, 8.05, -10.371], [0.112, 10.57, -10.359], [4.559, 8.039, -10.349], [3.072, 5.322, -10.305], [4.687, 0.898, -9.879], [3.053, 3.508, -9.816], [1.526, 6.227, -9.784], [4.607, 6.243, -9.785], [6.131, 3.619, -9.787], [1.6, 0.87, -9.774], [3.055, 8.915, -9.698], [6.126, 8.842, -9.7], [4.637, 0.889, -7.917], [3.074, 3.533, -7.891], [6.144, 3.575, -7.885], [1.529, 6.222, -7.867], [1.561, 0.881, -7.872], [4.614, 6.224, -7.865], [3.066, 8.896, -7.833], [6.141, 8.871, -7.831], [0.013, 1.786, -7.29], [1.541, 4.438, -7.271], [3.099, 1.767, -7.273], [4.601, 4.443, -7.269], [3.072, 7.106, -7.253], [4.612, 9.784, -7.246], [-0.004, 7.094, -7.234], [1.526, 9.772, -7.232], [3.075, 7.104, -5.348], [4.614, 9.777, -5.346], [3.084, 1.775, -5.359], [4.609, 4.441, -5.357], [-0.001, 7.1, -5.339], [1.534, 9.771, -5.339], [0.002, 1.78, -5.367], [1.539, 4.44, -5.36], [4.611, 6.214, -4.723], [-0.003, 8.879, -4.722], [4.619, 0.895, -4.726], [-0.001, 3.554, -4.735], [1.539, 6.213, -4.724], [3.076, 8.882, -4.724], [1.54, 0.894, -4.73], [3.075, 3.551, -4.732], [4.614, 6.215, -2.832], [0.0, 8.879, -2.832], [4.614, 0.888, -2.832], [0.0, 3.552, -2.832], [1.538, 6.215, -2.832], [3.076, 8.879, -2.832], [1.538, 0.888, -2.832], [3.076, 3.552, -2.832], [6.152, 5.327, -2.209], [1.538, 7.991, -2.209], [0.0, 0.0, -2.209], [1.538, 2.664, -2.209], [3.076, 5.327, -2.209], [4.614, 7.991, -2.209], [3.076, 10.655, -2.209], [4.614, 2.664, -2.209], [6.152, 5.327, -0.315], [1.538, 7.991, -0.315], [0.0, 0.0, -0.315], [1.538, 2.664, -0.315], [3.076, 5.327, -0.315], [4.614, 7.991, -0.315], [3.076, 10.655, -0.315], [4.614, 2.664, -0.315], [4.614, 6.215, 0.315], [0.0, 8.879, 0.315], [4.614, 0.888, 0.315], [0.0, 3.552, 0.315], [1.538, 6.215, 0.315], [3.076, 8.879, 0.315], [1.538, 0.888, 0.315], [3.076, 3.552, 0.315], [4.614, 6.215, 2.203], [0.0, 8.879, 2.203], [4.614, 0.888, 2.203], [0.0, 3.552, 2.203], [1.538, 6.215, 2.203], [3.076, 8.879, 2.203], [1.538, 0.888, 2.203], [3.076, 3.552, 2.203], [3.076, 7.103, 2.826], [4.614, 9.767, 2.826], [3.076, 1.776, 2.826], [4.614, 4.44, 2.826], [0.0, 7.103, 2.826], [1.538, 9.767, 2.826], [0.0, 1.776, 2.826], [1.538, 4.44, 2.826], [3.074, 7.104, 4.722], [4.615, 9.767, 4.722], [3.077, 1.777, 4.713], [4.613, 4.436, 4.724], [-0.002, 7.101, 4.71], [1.541, 9.767, 4.721], [0.002, 1.778, 4.723], [1.535, 4.436, 4.724], [4.616, 6.216, 5.348], [0.003, 8.872, 5.346], [4.611, 0.892, 5.35], [-0.002, 3.55, 5.372], [1.528, 6.217, 5.346], [3.077, 8.88, 5.366], [1.546, 0.892, 5.353], [3.074, 3.542, 5.355], [0.012, 8.866, 7.224], [4.614, 0.894, 7.229], [1.524, 6.212, 7.227], [1.548, 0.898, 7.234], [4.611, 6.209, 7.228], [3.068, 3.542, 7.242], [3.079, 8.876, 7.256], [6.147, 3.55, 7.267], [0.007, -0.004, 7.782], [3.06, 5.325, 7.783], [4.626, 7.989, 7.863], [3.086, 0.003, 7.88], [1.545, 7.981, 7.886], [6.143, 5.325, 7.892], [4.61, 2.659, 7.903], [1.528, 2.664, 7.904], [0.035, 0.012, 9.632], [3.042, 5.316, 9.644], [4.654, 7.958, 9.752], [3.121, 0.054, 9.778], [1.523, 7.942, 9.8], [6.102, 5.357, 9.805], [4.58, 2.655, 9.821], [1.562, 2.664, 9.823], [4.511, 6.186, 10.341], [0.039, 8.926, 10.37], [3.062, 3.622, 10.382], [1.523, 0.863, 10.385], [4.699, 0.858, 10.414], [3.111, 8.872, 10.421], [1.562, 6.17, 10.419], [6.114, 3.566, 10.52], [4.803, 9.723, 11.833], [1.65, 9.837, 11.849], [3.174, 7.096, 11.981], [0.057, 1.706, 12.009], [1.346, 4.636, 12.086], [4.32, 4.302, 12.137], [5.436, 6.343, 12.958], [2.272, 2.502, 12.985], [3.228, 9.083, 13.653], [0.126, 10.432, 13.664], [3.963, 0.995, 13.779], [0.92, 7.862, 13.783], [2.264, 5.805, 14.001], [5.3, 3.051, 14.019], [4.099, 7.08, 14.972], [0.99, 1.738, 14.998], [6.175, 5.079, 15.071], [3.069, 3.772, 15.046], [1.909, 9.75, 15.647], [4.989, 9.753, 15.642], [0.18, 7.77, 16.021], [3.249, 1.072, 16.039], [2.029, 6.32, 16.675], [5.089, 2.522, 16.692], [1.25, 3.719, 16.692], [4.318, 5.093, 16.69], [0.187, 0.422, 17.171], [3.265, 8.419, 17.145], [5.085, 7.037, 17.967], [2.012, 1.781, 18.03], [4.071, 10.496, 18.227], [0.966, 9.007, 18.264], [6.058, 4.419, 18.611], [2.978, 4.398, 18.623], [4.347, 2.424, 19.045], [1.233, 6.406, 18.983], [6.114, 0.962, 19.88], [3.042, 7.84, 19.794], [5.262, 9.109, 19.894], [2.252, 10.408, 19.827]]}, "structure_relaxed_in_r2scan": {"lattice_angstrom": [[6.152, 0.0, 0.0], [0.0, 10.655, 0.0], [-0.766, -4.738, 35.501]], "species": ["P", "P", "Ti", "Ti", "Ti", "Ti", "Ti", "Ti", "P", "P", "Ti", "P", "P", "Ti", "P", "P", "Si", "Si", "Si", "Si", "Si", "Si", "Si", "Si", "C", "C", "C", "C", "C", "C", "C", "C", "Si", "Si", "Si", "Si", "Si", "Si", "Si", "Si", "C", "C", "C", "C", "C", "C", "C", "C", "Si", "Si", "Si", "Si", "Si", "Si", "Si", "Si", "C", "C", "C", "C", "C", "C", "C", "C", "Si", "Si", "Si", "Si", "Si", "Si", "Si", "Si", "C", "C", "C", "C", "C", "C", "C", "C", "Si", "Si", "Si", "Si", "Si", "Si", "Si", "Si", "C", "C", "C", "C", "C", "C", "C", "C", "Si", "Si", "Si", "Si", "Si", "Si", "Si", "Si", "C", "C", "C", "C", "C", "C", "C", "C", "Si", "Si", "Si", "Si", "Si", "Si", "Si", "Si", "C", "C", "C", "C", "C", "C", "C", "C", "Si", "Si", "Si", "Si", "Si", "Si", "Si", "Si", "C", "C", "C", "C", "C", "C", "C", "C", "Si", "Si", "Si", "Si", "Si", "Si", "Si", "Si", "C", "C", "C", "C", "C", "C", "C", "C", "Ti", "Ti", "Ti", "Ti", "Ti", "Ti", "P", "P", "P", "P", "Ti", "Ti", "P", "P", "Ti", "Ti", "Ti", "Ti", "Ti", "Ti", "P", "P", "Ti", "Ti", "P", "P", "P", "P", "Ti", "Ti", "Ti", "Ti", "Ti", "Ti", "P", "P", "Ti", "Ti", "P", "P"], "cartesian_positions_angstrom": [[5.015, 10.507, -15.365], [1.983, 7.823, -15.295], [0.758, 1.092, -14.516], [3.92, 6.429, -14.415], [5.856, 8.564, -14.308], [2.803, 9.889, -14.16], [1.693, 3.757, -13.817], [4.741, 3.514, -13.303], [2.989, 1.701, -13.41], [6.106, 5.616, -12.889], [1.746, 7.331, -12.908], [4.084, 8.361, -12.599], [0.866, 9.766, -12.581], [4.798, 0.49, -12.427], [3.067, 5.157, -12.469], [0.403, 2.227, -12.363], [4.627, 2.714, -10.515], [6.149, 5.366, -10.427], [3.111, 10.624, -10.436], [1.474, 2.63, -10.361], [1.551, 7.968, -10.408], [0.129, 10.573, -10.361], [4.57, 8.036, -10.379], [3.056, 5.312, -10.304], [4.686, 0.88, -9.874], [3.048, 3.508, -9.793], [1.523, 6.19, -9.716], [4.607, 6.233, -9.797], [6.134, 3.593, -9.769], [1.595, 0.87, -9.747], [3.058, 8.892, -9.713], [6.148, 8.833, -9.728], [4.643, 0.873, -7.926], [3.068, 3.523, -7.884], [6.147, 3.563, -7.878], [1.528, 6.199, -7.843], [1.561, 0.869, -7.863], [4.615, 6.219, -7.874], [3.067, 8.883, -7.854], [6.148, 8.857, -7.855], [0.012, 1.776, -7.276], [1.539, 4.422, -7.237], [3.104, 1.756, -7.267], [4.601, 4.437, -7.264], [3.074, 7.098, -7.247], [4.617, 9.768, -7.253], [-0.006, 7.09, -7.226], [1.53, 9.758, -7.232], [3.077, 7.099, -5.349], [4.616, 9.771, -5.356], [3.089, 1.767, -5.36], [4.609, 4.438, -5.358], [-0.003, 7.097, -5.34], [1.536, 9.763, -5.345], [0.003, 1.774, -5.365], [1.539, 4.43, -5.348], [4.612, 6.209, -4.719], [-0.002, 8.876, -4.719], [4.621, 0.886, -4.723], [-0.004, 3.547, -4.727], [1.539, 6.209, -4.72], [3.078, 8.877, -4.723], [1.542, 0.888, -4.728], [3.078, 3.543, -4.725], [4.614, 6.215, -2.832], [0.0, 8.879, -2.832], [4.614, 0.888, -2.832], [0.0, 3.552, -2.832], [1.538, 6.215, -2.832], [3.076, 8.879, -2.832], [1.538, 0.888, -2.832], [3.076, 3.552, -2.832], [6.152, 5.327, -2.209], [1.538, 7.991, -2.209], [0.0, 0.0, -2.209], [1.538, 2.664, -2.209], [3.076, 5.327, -2.209], [4.614, 7.991, -2.209], [3.076, 10.655, -2.209], [4.614, 2.664, -2.209], [6.152, 5.327, -0.315], [1.538, 7.991, -0.315], [0.0, 0.0, -0.315], [1.538, 2.664, -0.315], [3.076, 5.327, -0.315], [4.614, 7.991, -0.315], [3.076, 10.655, -0.315], [4.614, 2.664, -0.315], [4.614, 6.215, 0.315], [0.0, 8.879, 0.315], [4.614, 0.888, 0.315], [0.0, 3.552, 0.315], [1.538, 6.215, 0.315], [3.076, 8.879, 0.315], [1.538, 0.888, 0.315], [3.076, 3.552, 0.315], [4.614, 6.215, 2.203], [0.0, 8.879, 2.203], [4.614, 0.888, 2.203], [0.0, 3.552, 2.203], [1.538, 6.215, 2.203], [3.076, 8.879, 2.203], [1.538, 0.888, 2.203], [3.076, 3.552, 2.203], [3.076, 7.103, 2.826], [4.614, 9.767, 2.826], [3.076, 1.776, 2.826], [4.614, 4.44, 2.826], [0.0, 7.103, 2.826], [1.538, 9.767, 2.826], [0.0, 1.776, 2.826], [1.538, 4.44, 2.826], [3.077, 7.103, 4.723], [4.617, 9.766, 4.723], [3.08, 1.776, 4.712], [4.615, 4.437, 4.724], [0.002, 7.102, 4.71], [1.544, 9.768, 4.722], [0.004, 1.778, 4.724], [1.538, 4.438, 4.724], [4.622, 6.216, 5.347], [0.008, 8.872, 5.346], [4.614, 0.89, 5.351], [0.001, 3.55, 5.368], [1.532, 6.218, 5.345], [3.08, 8.878, 5.364], [1.549, 0.892, 5.352], [3.076, 3.541, 5.353], [0.018, 8.867, 7.229], [4.617, 0.894, 7.235], [1.532, 6.213, 7.23], [1.555, 0.898, 7.239], [4.62, 6.212, 7.233], [3.073, 3.546, 7.242], [3.086, 8.877, 7.259], [6.153, 3.552, 7.266], [0.014, -0.004, 7.793], [3.07, 5.327, 7.788], [4.632, 7.992, 7.862], [3.089, 0.001, 7.884], [1.552, 7.982, 7.888], [6.154, 5.324, 7.889], [4.615, 2.662, 7.894], [1.533, 2.665, 7.903], [0.035, 0.013, 9.647], [3.059, 5.324, 9.651], [4.663, 7.957, 9.754], [3.114, 0.046, 9.785], [1.544, 7.946, 9.801], [6.124, 5.355, 9.804], [4.588, 2.656, 9.808], [1.56, 2.671, 9.824], [4.542, 6.189, 10.326], [0.041, 8.921, 10.372], [3.068, 3.62, 10.376], [1.53, 0.874, 10.391], [4.695, 0.865, 10.395], [3.122, 8.868, 10.423], [1.576, 6.178, 10.409], [6.12, 3.569, 10.509], [4.772, 9.764, 11.812], [1.582, 9.818, 11.83], [3.188, 7.056, 11.99], [0.079, 1.68, 11.983], [1.412, 4.631, 12.067], [4.368, 4.283, 12.085], [5.432, 6.334, 13.003], [2.293, 2.508, 13.017], [3.196, 9.087, 13.65], [0.088, 10.404, 13.667], [3.942, 0.97, 13.85], [0.87, 7.907, 13.85], [2.207, 5.845, 14.026], [5.261, 3.026, 14.01], [4.069, 7.095, 14.998], [0.964, 1.708, 14.987], [6.15, 5.02, 15.084], [3.049, 3.814, 15.047], [1.891, 9.744, 15.662], [4.968, 9.752, 15.673], [0.168, 7.782, 16.069], [3.229, 1.053, 16.092], [2.009, 6.304, 16.716], [5.076, 2.508, 16.719], [1.231, 3.707, 16.7], [4.296, 5.084, 16.701], [0.17, 0.412, 17.182], [3.234, 8.421, 17.183], [5.064, 7.02, 17.968], [1.975, 1.784, 18.052], [4.071, 10.473, 18.262], [0.945, 9.03, 18.307], [6.015, 4.416, 18.605], [2.934, 4.393, 18.646], [4.33, 2.43, 19.082], [1.207, 6.403, 19.008], [6.039, 0.975, 20.026], [3.013, 7.839, 19.796], [5.215, 9.111, 19.972], [2.221, 10.457, 19.826]]}}], "run_times": ["structure search with the learned potential PET-MAD (200 atoms): 815 s on 16 vCPUs (AMD EPYC).", "r²SCAN relaxation in our DFT code (200 atoms): 240 s on 16 vCPUs (Intel Xeon).", "r²SCAN single point in our DFT code (200 atoms): 1,237 s on 16 vCPUs (Intel Xeon)."]}